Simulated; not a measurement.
{"series": "W adatoms on faces of Cu", "what_changes": "the face", "about": "These values are gathered from the members' own records, and the series may have further members that aren't given here. A pair of members is compared in the methods that have both. The methods disagree on it if two put it in opposite orders, each by more than any stated margin, and it's otherwise too close to tell if one is within that margin. Signs are counted likewise. A percentage is null where the mean size is within the margin. Agreement between methods doesn't show that they're right.", "quantities": [{"quantity": "barrier for hopping, in the easiest direction, in eV", "methods_and_checks": ["Plane-wave PAW in the DFT code. Sites and paths were searched on a learned potential that was corrected to each member's first method, and were converged in every semilocal one, while any hybrid's values are single points. A barrier for hopping is the highest saddle on the lowest route that was found from the adatom's lowest site to a copy of it, less that site's energy. On flat faces, mostly of metals, r²SCAN+rVV10's barriers have a median error of 26% against 87 measurements, which misses our mark of 20%."], "members": [{"member": "Cu(100)", "note": "Its own record lists a doubt.", "r²SCAN+rVV10": 0.665, "PBEsol": 0.848, "RPBE": 0.662}, {"member": "Cu(111)", "r²SCAN+rVV10": 0.017, "PBEsol": 0.026, "RPBE": 0.013}], "agreement": {"margin": 0.02, "all methods": {"on_each_member's_sign": {"agree": 1, "disagree": 0, "too_close_to_tell": 1}, "on_each_pair's_order": {"agree": 1, "disagree": 0}}, "PBEsol against r²SCAN+rVV10": {"on_each_member's_sign": {"agree": 1, "disagree": 0, "too_close_to_tell": 1}, "on_each_pair's_order": {"agree": 1, "disagree": 0}, "mean_difference": 0.096, "mean_absolute_difference_as_percent_of_the_mean_size": 28.2, "mean_absolute_difference_in_changes_between_members_as_percent_of_their_mean_size": 26.9}, "RPBE against r²SCAN+rVV10": {"on_each_member's_sign": {"agree": 1, "disagree": 0, "too_close_to_tell": 1}, "on_each_pair's_order": {"agree": 1, "disagree": 0}, "mean_difference": -0.0035, "mean_absolute_difference_as_percent_of_the_mean_size": 1.0, "mean_absolute_difference_in_changes_between_members_as_percent_of_their_mean_size": 0.2}}}, {"quantity": "barrier for exchange with a surface atom, in eV", "methods_and_checks": ["Plane-wave PAW in the DFT code. Sites and paths were searched on a learned potential that was corrected to each member's first method, and were converged in every semilocal one, while any hybrid's values are single points. In an exchange the adatom takes a surface atom's place, and that atom becomes the adatom. On flat faces, mostly of metals, r²SCAN+rVV10's barriers have a median error of 26% against 87 measurements, which misses our mark of 20%."], "members": [{"member": "Cu(100)", "note": "Its own record lists a doubt.", "r²SCAN+rVV10": 0.7, "PBEsol": 0.527, "RPBE": 0.501}, {"member": "Cu(110)", "note": "Its own record lists a doubt, and the adatom is only metastable on the surface. A rearranged structure has an adsorption energy of -4.91 eV in r²SCAN+rVV10.", "r²SCAN+rVV10": 0.103, "PBEsol": 0.106, "RPBE": 0.065}], "agreement": {"margin": 0.02, "all methods": {"on_each_member's_sign": {"agree": 2, "disagree": 0}, "on_each_pair's_order": {"agree": 1, "disagree": 0}}, "PBEsol against r²SCAN+rVV10": {"on_each_member's_sign": {"agree": 2, "disagree": 0}, "on_each_pair's_order": {"agree": 1, "disagree": 0}, "mean_difference": -0.085, "mean_absolute_difference_as_percent_of_the_mean_size": 21.9, "mean_absolute_difference_in_changes_between_members_as_percent_of_their_mean_size": 29.5}, "RPBE against r²SCAN+rVV10": {"on_each_member's_sign": {"agree": 2, "disagree": 0}, "on_each_pair's_order": {"agree": 1, "disagree": 0}, "mean_difference": -0.118, "mean_absolute_difference_as_percent_of_the_mean_size": 29.5, "mean_absolute_difference_in_changes_between_members_as_percent_of_their_mean_size": 27.0}}}, {"quantity": "adsorption energy, in eV", "methods_and_checks": ["Plane-wave PAW in the DFT code. Sites and paths were searched on a learned potential that was corrected to each member's first method, and were converged in every semilocal one, while any hybrid's values are single points. An adsorption energy is from the clean slab and the free atom, and is negative where the atom binds. Against 26 measured adsorption energies of metal atoms, nearly all on metals, r²SCAN+rVV10's median error is 26% (0.53 eV; always guessing the measured median gives 15%), and it binds too strongly in 21. That misses our mark of 10%."], "members": [{"member": "Cu(100)", "note": "Its own record lists a doubt.", "r²SCAN+rVV10": -3.526, "PBEsol": -4.151, "RPBE": -2.975}, {"member": "Cu(110)", "note": "Its own record lists a doubt, and the adatom is only metastable on the surface. A rearranged structure has an adsorption energy of -4.91 eV in r²SCAN+rVV10.", "r²SCAN+rVV10": -4.053, "PBEsol": -4.842, "RPBE": -3.504}, {"member": "Cu(111)", "r²SCAN+rVV10": -3.137, "PBEsol": -3.582, "RPBE": -2.616}], "agreement": {"margin": 0.02, "all methods": {"on_each_member's_sign": {"agree": 3, "disagree": 0}, "on_each_pair's_order": {"agree": 3, "disagree": 0}}, "PBEsol against r²SCAN+rVV10": {"on_each_member's_sign": {"agree": 3, "disagree": 0}, "on_each_pair's_order": {"agree": 3, "disagree": 0}, "mean_difference": -0.62, "mean_absolute_difference_as_percent_of_the_mean_size": 17.3, "mean_absolute_difference_in_changes_between_members_as_percent_of_their_mean_size": 37.6}, "RPBE against r²SCAN+rVV10": {"on_each_member's_sign": {"agree": 3, "disagree": 0}, "on_each_pair's_order": {"agree": 3, "disagree": 0}, "mean_difference": 0.54, "mean_absolute_difference_as_percent_of_the_mean_size": 15.1, "mean_absolute_difference_in_changes_between_members_as_percent_of_their_mean_size": 3.3}}}]}